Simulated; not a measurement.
{"formula": "SrMgB2O5", "space_group": "P2_1/c", "property": "point defect", "of": {"defect": "N on O's site", "site": ["O", "4e", 0.2849, 0.082, 0.5493]}, "method": {"name": "r²SCAN supercell at one k-point, searched from several starting structures in PBEsol, relaxed in VASP, given its energies by single points in our DFT code, corrected for its size, and set against HSE06's band edges", "program": "VASP 6.6.1 for the supercells' structures, with our DFT code for their energies, our DFT code for the band edges and the permittivity, and pydefect 0.10.1 for the correction", "known_error": "Twenty-four acceptors' levels were 0.26 eV from measured ones on average, and mostly too deep; formation energies were 0.5 eV off for Schottky and Frenkel pairs, nearly all in halides, and a like calculation of neutral oxygen vacancies was 0.8 eV off. All those tests but the oxygen vacancies' had VASP's energies for the supercells, and not our DFT code's. The cells weren't relaxed again in our DFT code, which would usually change the energies only slightly. A capture's relaxation and emission peak are more sensitive to that."}, "notes": ["Charges from +1 to −1 were calculated, in a supercell of 144 atoms whose images lie 12.4 Å apart. There, at one mean-value k-point, away from Γ, VASP relaxed eleven defect structures with PBEsol, and then, with r²SCAN, the best at each charge that the defect held. A relaxation stops, often at its first step in the second functional, once it is predicted to gain under 4 meV more in the first or 8 meV in the second, and that gain is counted. One that runs out of steps may have up to 50 meV left. The size correction (after Kumagai and Oba) uses a static permittivity of 6.9 to 9.0 by axis. Of three sites it is on the one that is lowest at a charge of −1, by 1.07 and 1.17 eV in PBEsol. Its other charges were started only there, and on another site its levels may differ. Of the five sites that O has, only three were calculated.", "The remaining notes are on the crystal's structure and ground state.", "The gap in r²SCAN is typically 20 to 30% too narrow, by our tests."], "caution": "Some of these results are doubtful; see the notes after them.", "values": {"host_band_gap_eV": 6.62, "stable_charges": [1, 0, -1], "transition_levels": [{"charges": "+1/0", "above_valence_band_eV": null, "below_conduction_band_eV": null}, {"charges": "0/-1", "above_valence_band_eV": 2.52, "below_conduction_band_eV": 4.11}], "formation_energy_with_fermi_level_at_valence_band_top_eV": {"+1": null, "0": 2.67, "-1": 5.19}, "formation_energy_with_fermi_level_in_mid_gap_eV": 1.88, "growth_for_these_energies": {"favours_the_defect": "most", "chemical_potentials_from_elements_at_0_K_eV": {"N": -1.03, "O": -3.32}, "in_equilibrium_with": ["N₂ gas at 1000 K and 1 bar", "solid Mg₂B₂O₅ from the Materials Project", "solid SrB₄O₇ from the Materials Project", "solid Sr₂Mg(BO₃)₂ from the Materials Project", "solid BN from the Materials Project"]}, "unpaired_electrons": {"+1": null, "0": 1, "-1": 0}, "capture_of_a_carrier": {"charge_before": 0, "captures": "electron", "zero_phonon_line_eV": 4.11, "relaxation_energy_eV": 1.37, "mean_phonon_energy_meV": 104, "huang_rhys_factor": 13.3, "classical_barrier_to_nonradiative_capture_eV": 1.36, "emission_peak_if_radiative_eV": 2.73, "emission_width_at_300_K_eV": 0.9}}, "structure": {"cell": {"a": 6.466, "b": 5.333, "c": 12.036, "beta": 102.59}, "sites": [["Sr", "4e", 0.1852, 0.1097, 0.1905], ["Mg", "4e", 0.347, 0.5857, 0.3945], ["B", "4e", 0.183, 0.0904, 0.4325], ["B", "4e", 0.3558, 0.6334, 0.1172], ["O", "4e", 0.1281, 0.1817, 0.8845], ["O", "4e", 0.1514, 0.6226, 0.8699], ["O", "4e", 0.2849, 0.082, 0.5493], ["O", "4e", 0.3774, 0.6036, 0.2303], ["O", "4e", 0.3978, 0.6493, 0.5666]], "relaxed_in": "r²SCAN", "starting_structure": "a calculated one from the Materials Project"}, "ground_state": {"method": "r²SCAN", "program": "our DFT code", "energy_above_hull_meV_per_atom": 0, "magnetic_order": "none"}, "notes_on_the_results": {"notes": ["Aligned by the mean electrostatic potential, HSE06's valence-band top lies 0.85 eV below r²SCAN's, and its conduction-band bottom 0.26 eV above r²SCAN's, whose gap is 5.51 eV with the supercell's settings. Unless it is said below, a deep level stays put while those edges move, so its depth changes by that edge's shift.", "The formation energies and levels are from single points in our DFT code with r²SCAN, at the same k-point, on the structures that VASP relaxed: the perfect cell's and the defect's at charges of +1, 0 and −1. The elements' energies are our DFT code's too, as the chemical potentials are. The structures, the spins, the orbitals that decide which states count and the relaxation that follows a capture are VASP's. So are r²SCAN's own gap and band edges above, and the energy by which the perfect crystal traps a carrier, which therefore compares only roughly with the energies here.", "At a charge of −1, it has 2 B at 1.43 Å, where O had 2 B at 1.42 Å, and lies 0.3 Å off the site. At a charge of 0, with one unpaired electron and 69% of the atoms' spin on one N, it has 2 B at 1.47 Å, where O had 2 B at 1.42 Å, and lies 0.3 Å off the site. At a charge of +1, it has 2 B at 1.40 to 1.48 Å and 1 O at 1.67 Å, where O had 2 B at 1.42 Å, and lies 0.8 Å off the site.", "At a charge of 0 the defect can capture an electron from the conduction-band bottom, which frees 4.11 eV. The atoms then move, by 2.5 amu^½ Å in mass-weighted distance, and give 1.37 eV to phonons, so the emission peaks at 2.73 eV. Of that relaxation, 0.41 eV is the correction for the cell's size, mostly for the ions' polarisation beyond it. The motion and its forces are only those within the cell. By the forces that set off that motion, the phonons' mean energy is 104 meV, and so the Huang–Rhys factor is 13. That makes the band 0.89 eV wide at half its height in the cold, and 0.90 eV at 300 K. The two states' parabolas cross 1.4 eV up, which is the classical barrier to capture without light. Any error in HSE06's gap passes into these energies. Stiff modes rule the phonons' mean energy, so the Huang–Rhys factor is a lower bound. The electron is taken from its band's edge, though by this method it first traps itself in this crystal, by 0.75 eV, which would lower the zero-phonon line by as much. In our tests in GaN, this method's emission peaks were 0.15 to 0.9 eV too low.", "N₂ and O₂ are taken as no richer than at 1000 K and 1 bar, and all else is at 0 K. With the Fermi level less than 1.43 eV below the conduction-band bottom its energy is below zero, so it would form until it had pushed the Fermi level back.", "The level (+1/0) lies inside r²SCAN's own valence band, and would leave the gap if it moved with that edge to HSE06's. By this method, the last hole at a charge of +1 is bound hardly more deeply, if at all, than one that traps itself in the perfect crystal, which gains 1.12 eV with its self-interaction avoided. So it may belong or pass to the host, and that charge may not be stable. Only the nearest neighbours are listed, so longer bonds may be left out. HSE06 often makes so wide a gap too narrow, by a few tenths of an eV or, in the widest, by over 2 eV, so levels may lie further from one edge or both than is given, and one just inside the true gap may be missed. The edges' error also passes into the formation energies of charged states, and of those with a shallow or localised carrier.", "With two or more holes, this defect may have a lower structure than the search found, since the atoms around it can then bond or move in more ways than were tried. So the values that this is likeliest to change aren't given, and the others are for the structures that were found."]}, "run_times": {"this_property": ["Our DFT code, r²SCAN single point (36 atoms, 24 k-points): 11 s on 4 vCPUs (AMD EPYC).", "Our DFT code, HSE06 single point with band energies (36 atoms, 12 k-points, bands at 2 k-points): 89 s on 16 vCPUs (AMD EPYC).", "Our DFT code, r²SCAN single point with band energies (36 atoms, 60 k-points, bands at 4 k-points): 10 s on 16 vCPUs (AMD EPYC).", "Our DFT code, r²SCAN DFPT Γ-point phonons, permittivity and Born charges with their ground state (36 atoms, 24 k-points, further k-points of its own for the field's response): 1.8 min on 16 vCPUs (AMD EPYC).", "pydefect, finite-size charge corrections, 12 runs: 2 to 3 s each on 4 vCPUs, summing to 31 s.", "Our DFT code, r²SCAN single point, 4 runs (144 atoms, 1 k-point): from 47 s (charged cell) to 1.9 min (spin-polarised) on 4 vCPUs (Intel Xeon), summing to 4.3 min.", "Its runs, timed or not, include those on the perfect crystal, and any on an element, but not those behind its hull of competing phases."]}}